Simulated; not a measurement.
{"formula": "Pb", "space_group": "Fm-3m", "property": "sound speeds, the Debye temperature, and rough estimates of the thermal conductivity", "method": {"name": "Christoffel's equation for sound, starting from the crystal as relaxed in rVV10", "program": "VASP 6.6.1", "run_in": "rVV10", "by_quantity": ["Debye temperature, longitudinal speed of sound, transverse speed of sound: rVV10, from the elastic constants"], "in_general": "The elastic constants, from strained cells in the ground state's own method, give the speeds and the Debye temperature. Cahill's model gives the conductivity of a glass, and Slack's formula a rough one for the crystal, with no scattering calculated and the anharmonicity guessed from Poisson's ratio. In our test on 51 measured crystals, with r²SCAN's elastic constants, Slack's was typically off by a factor of 2.6, either way. The ground state's own program gives the stresses. Our own scripts fit the elastic constants to them, and apply the published formulas."}, "values": {"longitudinal_sound_speed_of_a_polycrystal_in_km/s": 2.3, "shear_sound_speed_of_a_polycrystal_in_km/s": 1.03, "Debye_mean_of_the_sound_speeds_in_km/s": 1.14, "highest_sound_speed_in_any_direction_in_km/s": 2.47, "lowest_sound_speed_in_any_direction_in_km/s": 0.74, "acoustic_impedance_of_a_polycrystal_in_MRayl": 24.4, "Debye_temperature_from_the_elastic_constants_in_K": 107, "least_lattice_thermal_conductivity_at_300_K_by_Cahill's_model_in_W/(m_K)": 0.23, "lattice_thermal_conductivity_at_300_K_by_Slack's_formula_in_W/(m_K)": null}, "structure": {"cell": {"a": 5.069}, "sites": [["Pb", "4a", 0, 0, 0]], "relaxed_in": "rVV10", "starting_structure": "a measured one from the Crystallography Open Database"}, "notes_on_the_results": {"notes": ["Sound, from the elastic constants by VASP's rVV10: in a polycrystal 2.30 km/s lengthwise and 1.03 in shear, from a bulk modulus of 41.2 GPa, a shear modulus of 11.2 GPa and a density of 10.57 g/cm³. Its acoustic impedance is 24.4 MRayl.", "The three waves' speeds in km/s are 2.15, 1.28 and 1.28 along a. Over all directions they range from 0.74 to 2.47.", "Debye temperature: 107 K, from a mean speed of 1.14 km/s, which is over the single crystal's directions and weights the slowest waves most.", "Cahill's model gives 0.23 W/(m K) at 300 K for the conductivity that its lattice would have as a glass, which is roughly the least that it could have.", "In rVV10 it is a metal, whose electrons carry and scatter heat, so Slack's estimate is left out."]}, "run_times": {"this_calculation": ["The learned potential PET-OMat, finite-difference Hessian to precondition DFT's relaxation, 2 runs (1 atom): 1 s each on 4 vCPUs (AMD EPYC).", "VASP, rVV10 relaxation in a fixed cell for the elastic constants, 2 runs (1 atom, 23×23×23 k-mesh, 1 step): 61 to 81 s each on 16 vCPUs (AMD EPYC).", "Together these used 38 vCPU-minutes."]}}